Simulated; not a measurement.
{"formula": "CrN", "space_group": "Fm-3m", "property": "the electronic and static permittivities, Born charges and optical vibrations at Γ", "method": {"name": "the dielectric response, starting from the crystal as relaxed in r²SCAN+D4", "program": "our DFT code", "run_in": "r²SCAN+U+rVV10, with PBEsol+U's ε∞", "as_run": ["In r²SCAN+D4 the gap is under 0.3 eV, so the crystal was relaxed again in r²SCAN+U+rVV10, with a U of 1 eV on Cr. Its cell is then 1.7% larger, and its gap on the k-mesh is 0.64 eV."], "in_general": "Perturbation theory gives the electronic permittivity and, except in most magnets, the Born charges. Where it can't take the ground state's functional, another stands in. Harmonic vibrations give the ions' part. Against measurements, r²SCAN's electronic permittivity was typically 5% off (HSE06's 2%), at worst 31% high or 66% low, and the top frequency 3%. Across 120 crystals, r²SCAN's static permittivity was typically 4% off below 20, and 21% above. Our DFT code gives the electrons' response and force constants. A repeat uses VASP. Our own scripts take slopes where runs give only forces or Berry phases, impose symmetry and sum rules, find the modes, and apply Gonze and Lee's formulas."}, "caution": "Some of these results are doubtful; see the notes after them.", "structure": {"cell": {"a": 4.129}, "sites": [["Cr", "4a", 0, 0, 0], ["N", "4b", 0.5, 0.5, 0.5]], "relaxed_in": "r²SCAN+D4", "starting_structure": "a measured one from the Crystallography Open Database"}, "values": {"electronic_permittivity": "20.43 (in PBEsol+U, on the structure from r²SCAN+U+rVV10)", "static_permittivity": 46.9, "refractive_index": "4.52 (in PBEsol+U, on the structure from r²SCAN+U+rVV10)", "birefringence": "0 (in PBEsol+U, on the structure from r²SCAN+U+rVV10)", "lowest_optical_vibration_at_Γ_in_cm⁻¹": "410 (in r²SCAN+U+rVV10)", "highest_vibration_at_Γ_without_the_longitudinal_shift_in_cm⁻¹": "410 (in r²SCAN+U+rVV10)", "highest_vibration_at_Γ_with_the_longitudinal_shift_in_cm⁻¹": 622}, "notes_on_the_results": {"notes": ["In r²SCAN+D4 the gap is under 0.3 eV, so the crystal was relaxed again in r²SCAN+U+rVV10, with a U of 1 eV on Cr. Its cell is then 1.7% larger, and its gap on the k-mesh is 0.64 eV.", "Our DFT code calculated the vibrations at Γ and the Born charges in r²SCAN+U+rVV10, from the forces and the Berry phases with atoms moved, for the relaxed crystal, in its magnetic order and averaged over that order's domains. Perturbation theory here doesn't take that functional with spin, so the electronic permittivity is PBEsol+U's, on the same structure. HSE06 gave no electronic permittivity. The response to a field didn't converge with the k-points of our usual mesh, and no finer one was run. So PBEsol stood in, with a U of 2.8 eV on Cr. In our tests PBEsol+U's value was 8 to 34% above HSE06's in seven magnets, so it doesn't compare well with another crystal's in HSE06.", "Electronic permittivity ε∞, with the ions held: 20.43. Well below the gap and above the vibrations, the mean gives a refractive index of 4.520.", "Born charges in e, as means over directions: Cr +4.23, N −4.23.", "Static permittivity, with the ions free and the cell held: 46.9. The ions' part comes from the vibration at 410 cm⁻¹, whose kinetic energy is 79% N and 21% Cr.", "Optical vibrations at Γ, without the longitudinal shift, in cm⁻¹: 410* (×3). Those marked * are infrared-active. With the field that a long polar wave brings, the highest frequency in any direction is 622 cm⁻¹.", "For comparison, the crystal was relaxed again and calculated wholly in PBEsol, with a U of 2.8 eV on Cr, without dispersion forces. Its volume there is 0.7% smaller. That gives a mean electronic permittivity of 20.28 and a static one of 51.8, with the lowest vibration at 396 cm⁻¹."], "on_the_method": {"caveats": ["Our DFT code calculated the vibrations at Γ and the Born charges in r²SCAN+U+rVV10, from the forces and the Berry phases with atoms moved, for the relaxed crystal, in its magnetic order and averaged over that order's domains. Perturbation theory here doesn't take that functional with spin, so the electronic permittivity is PBEsol+U's, on the same structure. HSE06 gave no electronic permittivity. The response to a field didn't converge with the k-points of our usual mesh, and no finer one was run. So PBEsol stood in, with a U of 2.8 eV on Cr. In our tests PBEsol+U's value was 8 to 34% above HSE06's in seven magnets, so it doesn't compare well with another crystal's in HSE06."]}}, "run_times": {"this_calculation": ["Our DFT code, r²SCAN+U+rVV10 single point, 3 runs (8 atoms, spin-polarised): from 9 s (120 k-points) to 49 s (640 k-points) on 4 vCPUs (Intel Xeon), summing to 1.7 min.", "Our DFT code, r²SCAN+U+rVV10 relaxation (8 atoms, 240 k-points, spin-polarised, 7 steps): 22 s on 16 vCPUs (Intel Xeon).", "Our DFT code, r²SCAN+U+rVV10 single point with band energies, 2 runs (8 atoms, 540 k-points, spin-polarised): 9 s (bands at 295 k-points) and 16 s (bands at 63 k-points) on 16 vCPUs (AMD EPYC).", "Our DFT code, r²SCAN+U+rVV10 single point with band energies (8 atoms, 540 k-points, bands at 20 k-points, spin-polarised): 21 s on 4 vCPUs (Intel Xeon).", "Our DFT code, r²SCAN+U+rVV10 finite-difference Γ-point phonons with their ground state (8 atoms, 320 k-points, spin-polarised): 1.7 min on 16 vCPUs (AMD EPYC).", "Our DFT code, r²SCAN+U+rVV10 single point with Berry-phase polarisation, 7 runs (8 atoms, 819 k-points, spin-polarised): 16 to 61 s each on 16 vCPUs (AMD EPYC), summing to 4.0 min.", "Our DFT code, HSE06 single point (8 atoms, 108 k-points, spin-polarised): 42 s on 16 vCPUs (Intel Xeon).", "Our DFT code, HSE06 DFPT permittivity and Born charges with their ground state (8 atoms, 108 k-points, spin-polarised): 8.2 min on 16 vCPUs (Intel Xeon).", "Our DFT code, PBEsol+U single point, 21 runs (8 atoms, spin-polarised): from 2 s (80 k-points, light settings) to 26 s (640 k-points) on 4 vCPUs, summing to 2.7 min.", "Our DFT code, PBEsol+U search for the lowest filling of the orbitals, 3 runs (8 atoms, 32 k-points, spin-polarised, light settings): 2 to 3 s each on 4 vCPUs (Intel Xeon), summing to 8 s.", "Our DFT code, PBEsol+U single point with band energies, 2 runs (8 atoms, 540 k-points, spin-polarised): 9 s (bands at 295 k-points) and 11 s (bands at 301 k-points) on 16 vCPUs.", "Our DFT code, PBEsol+U single point with band energies, 5 runs (8 atoms, 540 k-points, spin-polarised): from 9 s to 29 s (both of those: bands at 10 k-points) on 4 vCPUs, summing to 99 s.", "Our DFT code, PBEsol+U DFPT permittivity and Born charges with their ground state (8 atoms, 540 k-points, 6,048-point k-mesh for the field's response in a reduced basis, spin-polarised): 6.3 min on 32 vCPUs (AMD EPYC).", "Our DFT code, PBEsol+U relaxation (8 atoms, 240 k-points, spin-polarised, 7 steps): 77 s on 4 vCPUs (Intel Xeon).", "Our DFT code, PBEsol+U DFPT Γ-point phonons, permittivity and Born charges with their ground state (8 atoms, 540 k-points, 6,048-point k-mesh for the field's response in a reduced basis, spin-polarised): 10 min on 32 vCPUs (Intel Xeon).", "Together these used 13 vCPU-hours."]}}